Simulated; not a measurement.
{"formula": "Pd5Pt4Si4", "space_group": "I4/m", "property": "plasma frequency and Fermi velocity", "method": {"name": "r²SCAN", "program": "The DFT code and BoltzTraP2 26.3.1", "known_error": "In our tests on 28 metals, its plasma frequencies missed the measured ones by 13% in the median and were mostly too high, most of all in the magnets Fe and FeSn, at 1.7 and 2.6 times the measured."}, "notes": ["BoltzTraP2 interpolated the bands from 404 irreducible k-points. The sums over the Fermi surface are at 300 K, without spin–orbit coupling. The plasma frequency is Drude's, unscreened. All electrons are taken to have one mean free path λ, which isn't calculated. Correlations that make electrons heavier are left out."], "structure": {"cell": {"a": 9.91, "c": 3.825}, "sites": [["Pd", "2a", 0, 0, 0], ["Pd", "8h", 0.314, 0.3803, 0], ["Pt", "8h", 0.1131, 0.6021, 0], ["Si", "8h", 0.0757, 0.2411, 0]], "relaxed_in": "r²SCAN", "starting_structure": "a calculated one from the Alexandria database"}, "values": {"plasma_frequency_eV": 3.86, "rms_fermi_velocity_1e5_m_per_s": 6.22, "resistivity_times_mean_free_path_1e-16_ohm_m2": 21.7, "lowest_plasma_frequency_eV": 3.28, "highest_plasma_frequency_eV": 4.82, "resistivity_times_mean_free_path_along_best_axis_1e-16_ohm_m2": 14.9, "resistivity_times_mean_free_path_along_worst_axis_1e-16_ohm_m2": 28.1}, "ground_state": {"method": "r²SCAN", "program": "dft", "energy_above_hull_meV_per_atom": 95, "magnetic_order": "none"}, "notes_on_the_results": {"notes": ["The plasma frequency is 3.28 eV in the ab plane and 4.82 along c, with a root mean square of 3.86. On their own k-mesh, these sums have 0.21 states per eV and atom at the Fermi level.", "The resistivity times λ is 28.1 × 10⁻¹⁶ Ω m² in the ab plane and 14.9 along c, with a harmonic mean of 21.7."]}, "run_times": {"this_property": ["r²SCAN single point with band energies, 5 runs (13 atoms, 320 k-points): from 9 s (bands at 56 k-points) to 33 s (bands at 320 k-points) on 16 vCPUs, summing to 1.8 min.", "BoltzTraP2, band interpolation and Boltzmann transport, 3 runs (13 atoms, 5 bands): from 5 s (56 irreducible k-points) to 7 s (404 irreducible k-points) on 4 vCPUs (AMD EPYC), summing to 18 s.", "Together these used 29 vCPU-minutes."]}}